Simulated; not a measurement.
{"formula": "Ba2LaTaO6", "space_group": "C2/m", "property": "point defect", "of": {"defect": "W on Ta's site"}, "method": {"name": "r²SCAN supercell at one k-point, searched from several starting structures in PBEsol, relaxed in VASP, given its energies by single points in our DFT code, corrected for its size, and set against HSE06's band edges", "program": "VASP 6.6.1 for the supercells' structures, with our DFT code for their energies, our DFT code for the band edges and the permittivity, and pydefect 0.10.1 for the correction", "known_error": "Twenty donors' levels were 0.15 eV from measured ones on average, but the seven deeper than 0.1 eV were 0.4 off and the worst 1.4; formation energies were 0.5 eV off for Schottky and Frenkel pairs, nearly all in halides, and a like calculation of neutral oxygen vacancies was 0.8 eV off. All those tests but the oxygen vacancies' had VASP's energies for the supercells, and not our DFT code's. The cells weren't relaxed again in our DFT code, which would usually change the energies only slightly. A capture's relaxation and emission peak are more sensitive to that."}, "notes": ["Charges from +1 to −3 were calculated, in a supercell of 60 atoms whose images lie 10.5 Å apart. There, at one mean-value k-point, away from Γ, VASP relaxed 19 defect structures with PBEsol, and then, with r²SCAN, the best at each charge that the defect held. A relaxation stops, often at its first step in the second functional, once it is predicted to gain under 4 meV more in the first or 8 meV in the second, and that gain is counted. One that runs out of steps may have up to 50 meV left. The size correction (after Kumagai and Oba) uses a static permittivity of 30 to 48 by axis.", "Each charge's spin was chosen at a k-point that splits degenerate levels, and in PBEsol unless another came close there, so a higher one may be the true one. Only the nearest neighbours are listed, so longer bonds may be left out. In such a compound of Ta, HSE06's gap may be too wide as well as too narrow, and the levels' depths err with it. The edges' error also passes into the formation energies of charged states, and of those with a shallow or localised carrier.", "Spin–orbit coupling is left out, though it is strong in the 5d shell of W, so any level or spin that involves that shell is less sure.", "The remaining notes are on the crystal's structure and ground state.", "In a wide-gap oxide of Ti, V, Nb, Ta, Mo or W, the gap in r²SCAN is typically 0 to 15% below the measured edge of absorption, by our tests."], "caution": "Some of these results are doubtful; see the notes after them.", "structure": {"cell": {"a": 10.533, "b": 6.094, "c": 6.169, "beta": 125.14}, "sites": [["Ba", "4i", 0.2479, 0, 0.7412], ["La", "2a", 0, 0, 0], ["Ta", "2d", 0, 0.5, 0.5], ["O", "4i", 0.2738, 0, 0.2023], ["O", "8j", 0.0394, 0.269, 0.3145]], "relaxed_in": "r²SCAN", "starting_structure": "a calculated one from the Materials Project"}, "values": {"host_band_gap_eV": 5.1, "stable_charges": [1, 0, -1, -2], "further_charges_may_be_stable": true, "transition_levels": [{"charges": "+1/0", "above_valence_band_eV": 4.04, "below_conduction_band_eV": 1.06}, {"charges": "0/-1", "above_valence_band_eV": 4.46, "below_conduction_band_eV": 0.64}, {"charges": "-1/-2", "above_valence_band_eV": 4.74, "below_conduction_band_eV": 0.36}], "formation_energy_with_fermi_level_at_valence_band_top_eV": {"+1": -3.39, "0": 0.65, "-1": 5.11, "-2": 9.84, "-3": 15.93}, "formation_energy_with_fermi_level_in_mid_gap_eV": -0.84, "growth_for_these_energies": {"favours_the_defect": "most", "chemical_potentials_from_elements_at_0_K_eV": {"W": 0.0, "Ta": -2.95}, "in_equilibrium_with": ["elemental W", "solid La₂O₃ from the Materials Project", "solid Ba₃WO₆ (structure by analogy)", "solid Ba₂WO₅ from the Materials Project"]}, "unpaired_electrons": {"+1": 0, "0": 1, "-1": 2, "-2": 3}, "capture_of_a_carrier": {"charge_before": 0, "captures": "hole", "zero_phonon_line_eV": 4.04, "relaxation_energy_eV": null, "mean_phonon_energy_meV": null, "huang_rhys_factor": null, "classical_barrier_to_nonradiative_capture_eV": null, "emission_peak_if_radiative_eV": null, "emission_width_at_300_K_eV": null}}, "ground_state": {"method": "r²SCAN", "program": "our DFT code", "energy_above_hull_meV_per_atom": 0, "magnetic_order": "none"}, "notes_on_the_results": {"notes": ["Aligned by the mean electrostatic potential, HSE06's valence-band top lies 0.72 eV below r²SCAN's, and its conduction-band bottom 0.24 eV above r²SCAN's, whose gap is 4.14 eV with the supercell's settings. These values leave out spin–orbit coupling, which hardly changes the ground state's gap. Unless it is said below, a deep level stays put while those edges move, so its depth changes by that edge's shift.", "The formation energies and levels are from single points in our DFT code with r²SCAN, at the same k-point, on the structures that VASP relaxed: the perfect cell's and the defect's at charges of +1, 0, −1, −2 and −3. The elements' energies are our DFT code's too, as the chemical potentials are. The structures, the spins, the orbitals that decide which states count and the relaxation that follows a capture are VASP's. So are r²SCAN's own gap and band edges above, and the energy by which the perfect crystal traps a carrier, which therefore compares only roughly with the energies here.", "At a charge of +1, it has 6 O at 1.93 Å, where Ta had 6 O at 2.00 Å. At a charge of 0, with one unpaired electron and 80% of the atoms' spin on one W, it has 6 O at 1.93 to 2.01 Å, where Ta had 6 O at 2.00 Å. At a charge of −1, with two unpaired electrons and 85% of the atoms' spin on one W, it has 6 O at 2.02 to 2.07 Å, where Ta had 6 O at 2.00 Å. At a charge of −2, with three unpaired electrons and 84% of the atoms' spin on one W, it has 6 O at 2.09 Å, where Ta had 6 O at 2.00 Å.", "At a charge of 0 the defect can capture a hole from the valence-band top, which frees 4.04 eV. The energy that the atoms then give to phonons is too sensitive to the small forces that were left on the initial structure, so it isn't given, and nor is what follows from it. Any error in HSE06's gap passes into these energies. Transitions within W's own d or f shells weren't calculated. The hole is taken from its band's edge, though by this method it first traps itself in this crystal, by 0.68 eV, which would lower the zero-phonon line by as much.", "Where W has a partly filled d or f shell, its levels are less sure, since r²SCAN misplaces such a shell. At a charge of −3 a state with four unpaired electrons lay lowest in PBEsol, but had some of its charge in a band. So the one that was kept, with no unpaired electrons, may be an excited state, and that charge more stable than it seems.", "O₂ is taken as no richer than at 1000 K and 1 bar, and all else is at 0 K. With the Fermi level less than 3.39 eV above the valence-band top, or less than 0.18 eV below the conduction-band bottom, its energy is below zero, so it would form until it had pushed the Fermi level back."]}, "run_times": {"this_property": ["Our DFT code, r²SCAN single point (10 atoms, 60 k-points): 7 s on 4 vCPUs (AMD EPYC).", "Our DFT code, HSE06 single point with band energies (10 atoms, 3×3×3 k-mesh, bands at 8 k-points): 31 s on 16 vCPUs (AMD EPYC).", "Our DFT code, r²SCAN single point with band energies (10 atoms, 5×5×5 k-mesh, bands at 4 k-points): 15 s on 4 vCPUs (Intel Xeon).", "Our DFT code, r²SCAN DFPT Γ-point phonons, permittivity and Born charges with their ground state (10 atoms, 60 k-points, further k-points of its own for the field's response): 18 s on 16 vCPUs (AMD EPYC).", "pydefect, finite-size charge corrections, 24 runs: 2 to 3 s each on 4 vCPUs, summing to 51 s.", "Our DFT code, r²SCAN single point, 6 runs (60 atoms, 1 k-point): from 43 s (charged cell) to 84 s (spin-polarised, charged cell) on 4 vCPUs (Intel Xeon), summing to 6.0 min.", "Its runs, timed or not, include those on the perfect crystal, and any on an element, but not those behind its hull of competing phases."]}}